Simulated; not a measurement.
{"series": "recombinative desorption, as the site's atoms change (reaction: I* + H* → HI(g); crystal: Si; face: (001)-2×1; cover of the other sites: none; site: neighbouring atoms of two dimers in one row)", "what_changes": "the site's atoms", "about": "These values are gathered from the members' own records, and the series may have further members that aren't given here. A pair of members is compared in the methods that have both. The methods disagree on it if two put it in opposite orders, each by more than any stated margin, and it's otherwise too close to tell if one is within that margin. Signs are counted likewise. A percentage is null where the mean size is within the margin. Agreement between methods doesn't show that they're right.", "quantities": [{"quantity": "the reaction energy, in eV", "methods_and_checks": ["Plane-wave PAW DFT on slabs in the DFT code, with no zero-point terms. A learned potential proposed the structures, r²SCAN+rVV10 converged them, and any other method is a single point on those. This sort of step missed our check against measurements. Against 6 measured barriers to the desorption of H₂ from Si, Ge and diamond, and of HCl and HBr from Ge, with zero-point terms added and the lowest of our mechanisms for each, r²SCAN+rVV10 was off by 0.33 eV on average (15% of their mean size), and too high in 4. On the same structures the error was 0.34 eV (15%) in HSE06-D3(BJ), 0.43 eV (19%) in rev-vdW-DF2, 0.49 eV (21%) in RPBE. Of 8 differences over 0.3 eV between those cases, r²SCAN+rVV10 had the right sign in 8, and was off by 0.63 eV (39%) on average. Most of the references rest on desorption peaks with an assumed prefactor, and are uncertain by about 15%. The largest misses, on diamond, are each for one mechanism. RPBE has no dispersion term, so can put a state that dispersion binds, as it does a large adsorbed molecule, far too high. The methods' agreement is therefore also counted without it."], "members": [{"member": "at neighbouring atoms of two dimers in one row (Ge–I and Ge–H)", "note": "Its own record lists a doubt.", "r²SCAN+rVV10": 2.18, "HSE06-D3(BJ)": 2.19, "rev-vdW-DF2": 1.67, "RPBE": 1.28}, {"member": "at neighbouring atoms of two dimers in one row (Si–I and Si–H)", "note": "Its own record lists a doubt. In one of its states a bare dimer is flat, and the methods disagree on what that costs.", "r²SCAN+rVV10": 2.89, "HSE06-D3(BJ)": 2.88, "rev-vdW-DF2": 2.44, "RPBE": 2.06}], "agreement": {"margin": 0.03, "all methods but RPBE": {"on_each_member's_sign": {"agree": 2, "disagree": 0}, "on_each_pair's_order": {"agree": 1, "disagree": 0}}, "all methods": {"on_each_member's_sign": {"agree": 2, "disagree": 0}, "on_each_pair's_order": {"agree": 1, "disagree": 0}}, "HSE06-D3(BJ) against r²SCAN+rVV10": {"on_each_member's_sign": {"agree": 2, "disagree": 0}, "on_each_pair's_order": {"agree": 1, "disagree": 0}, "mean_difference": 0.0, "mean_absolute_difference_as_percent_of_the_mean_size": 0.4, "mean_absolute_difference_in_changes_between_members_as_percent_of_their_mean_size": 2.8}, "rev-vdW-DF2 against r²SCAN+rVV10": {"on_each_member's_sign": {"agree": 2, "disagree": 0}, "on_each_pair's_order": {"agree": 1, "disagree": 0}, "mean_difference": -0.48, "mean_absolute_difference_as_percent_of_the_mean_size": 18.9, "mean_absolute_difference_in_changes_between_members_as_percent_of_their_mean_size": 8.5}, "RPBE against r²SCAN+rVV10": {"on_each_member's_sign": {"agree": 2, "disagree": 0}, "on_each_pair's_order": {"agree": 1, "disagree": 0}, "mean_difference": -0.865, "mean_absolute_difference_as_percent_of_the_mean_size": 34.1, "mean_absolute_difference_in_changes_between_members_as_percent_of_their_mean_size": 9.9}}}]}